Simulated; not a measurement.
{"formula": "Mg2Ge3O8", "space_group": "C2/m", "property": "point defect", "of": {"defect": "interstitial H"}, "method": {"name": "r²SCAN supercell at one k-point, searched from several starting structures in PBEsol, corrected for its size, and set against HSE06's band edges", "program": "VASP 6.6.1, with our DFT code for the band edges and the permittivity, and pydefect 0.10.1 for the correction", "known_error": "This sort of defect wasn't checked systematically, but donors' levels deeper than 0.1 eV were 0.4 eV from measured ones on average, and anion vacancies' 0.6 eV; formation energies were 0.5 eV off for Schottky and Frenkel pairs, nearly all in halides, and a like calculation of neutral oxygen vacancies was 0.8 eV off."}, "notes": ["Charges from +1 to −1 were calculated, in a supercell of 78 atoms whose images lie 9.8 Å apart. There, at one mean-value k-point, away from Γ, VASP relaxed eleven defect structures with PBEsol, and then, with r²SCAN, the best at each charge that the defect held. A relaxation stops, often at its first step in the second functional, once it is predicted to gain under 4 meV more in the first or 8 meV in the second, and that gain is counted. One that runs out of steps may have up to 50 meV left. The size correction (after Kumagai and Oba) uses a static permittivity of 7.5 to 10.8 by axis.", "Only its likeliest places were calculated, so a lower one may have been missed. Only the nearest neighbours are listed, so longer bonds may be left out. HSE06 often makes so wide a gap too narrow, by a few tenths of an eV or, in the widest, by over 2 eV, so levels may lie further from one edge or both than is given, and one just inside the true gap may be missed. The edges' error also passes into the formation energies of charged states, and of those with a shallow or localised carrier.", "The remaining notes are on the crystal's structure and ground state.", "The gap in r²SCAN is typically 20 to 30% too narrow, by our tests."], "caution": "Some of these results are doubtful; see the notes after them.", "values": {"host_band_gap_eV": 5.32, "stable_charges": [1, 0], "further_charges_may_be_stable": true, "transition_levels": [{"charges": "+1/0", "above_valence_band_eV": null, "below_conduction_band_eV": null}], "formation_energy_with_fermi_level_at_valence_band_top_eV": {"+1": -2.51, "0": null, "-1": 7.63}, "formation_energy_with_fermi_level_in_mid_gap_eV": 0.15, "growth_for_these_energies": {"favours_the_defect": "most", "chemical_potentials_from_elements_at_0_K_eV": {"H": -0.71}, "in_equilibrium_with": ["H₂ gas at 1000 K and 1 bar"]}, "unpaired_electrons": {"+1": 0, "0": 1}}, "structure": {"cell": {"a": 9.912, "b": 5.691, "c": 4.882, "beta": 102.67}, "sites": [["Mg", "4i", 0.2874, 0, 0.8953], ["Ge", "2a", 0, 0, 0], ["Ge", "4h", 0, 0.2603, 0.5], ["O", "4i", 0.0999, 0, 0.3728], ["O", "4i", 0.3946, 0, 0.5992], ["O", "8j", 0.1135, 0.2262, 0.8697]], "relaxed_in": "r²SCAN", "starting_structure": "a calculated one from the Alexandria database"}, "ground_state": {"method": "r²SCAN", "program": "our DFT code", "energy_above_hull_meV_per_atom": 37, "magnetic_order": "none"}, "notes_on_the_results": {"notes": ["Aligned by the mean electrostatic potential, HSE06's valence-band top lies 0.87 eV below r²SCAN's, and its conduction-band bottom 0.32 eV above r²SCAN's, whose gap is 4.13 eV with the supercell's settings. Unless it is said below, a deep level stays put while those edges move, so its depth changes by that edge's shift.", "It isn't known whether the defect can turn negative.", "At a charge of +1, it has 1 O at 1.03 Å. At a charge of 0 the defect has the localised electron. 40% of its orbital is on one Ge, with 48% in all on five O nearby. The Ge's 6 bonds to O, of 1.84 to 2.01 Å, lengthen by between 0.03 and 0.34 Å.", "At a charge of −1 it or the atoms near it can rearrange, but the best such structure that was found misses being stable by 0.10 eV where it comes nearest: it has 1 Ge at 1.48 Å, and one O atom has moved 0.9 Å away from it.", "The following capture's numbers are only for information, and aren't settled, since the energy of one of its two charges isn't. At a charge of 0 the defect can capture a hole from the valence-band top, which frees 4.73 eV. The atoms then move, by 2.3 amu^½ Å in mass-weighted distance, and give 1.94 eV to phonons, so the emission peaks at 2.79 eV. Of that relaxation, 0.42 eV is the correction for the cell's size, mostly for the ions' polarisation beyond it. The motion and its forces are only those within the cell. By the forces that set off that motion, the phonons' mean energy is 65 meV, and so the Huang–Rhys factor is 30. That makes the band 0.84 eV wide at half its height in the cold, and 0.91 eV at 300 K. The two states' parabolas cross 1.0 eV up, which is the classical barrier to capture without light. Any error in HSE06's gap passes into these energies.", "At a charge of 0 the electron is loosely trapped. In our tests such ones came out up to 1.1 eV deeper than in HSE06, so that charge's energy and levels aren't settled.", "These numbers aren't settled, and are only for information. With the Fermi level at the valence-band top, the formation energy came out at 2.22 eV at a charge of 0. A localised carrier's energy is from an orbital of the distorted cell without it, and moves with its band edge from r²SCAN to HSE06. Counted from the valence-band top, the runs put the level (+1/0) at 4.73 eV.", "H₂ is taken as no richer than at 1000 K and 1 bar, and all else is at 0 K. Steam and hydrogen's other gaseous compounds are counted only as solids at 0 K, so in a crystal that hydrogen reduces easily the true formation energy is higher. With the Fermi level less than 2.51 eV above the valence-band top its energy is below zero, so it would form until it had pushed the Fermi level back."]}, "run_times": {"this_property": ["Our DFT code, r²SCAN single point (13 atoms, 64 k-points): 5 s on 4 vCPUs (AMD EPYC 9R45).", "Our DFT code, HSE06 single point with band energies (13 atoms, 48 k-points, bands at 1 k-point): 29 s on 16 vCPUs (AMD EPYC).", "Our DFT code, r²SCAN single point with band energies (13 atoms, 150 k-points, bands at 4 k-points): 8 s on 4 vCPUs (Intel Xeon Platinum 8488C).", "Our DFT code, r²SCAN DFPT Γ-point phonons, permittivity and Born charges with their ground state (13 atoms, 64 k-points, further k-points of its own for the field's response): 82 s on 4 vCPUs (Intel Xeon Platinum 8259CL).", "pydefect, finite-size charge corrections, 15 runs: 2 to 3 s each on 4 vCPUs, summing to 34 s.", "Its runs, timed or not, include those on the perfect crystal, and any on an element, but not those behind its hull of competing phases."]}}